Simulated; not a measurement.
{"formula": "Ag2CuAsS4", "space_group": "I-4", "property": "Seebeck coefficient against doping and temperature", "of": {"carriers": "electrons"}, "method": {"name": "Boltzmann equation at a constant relaxation time, on r²SCAN's bands with spin–orbit coupling", "program": "The DFT code and BoltzTraP2 26.3.1", "known_error": "In our tests on 18 doped crystals with gaps under 1 eV in r²SCAN, it missed 76 measured coefficients by 24 μV/K in the median, and nine in ten by under 100."}, "notes": ["BoltzTraP2 interpolated the bands from 340 k-points that symmetry leaves distinct, and misses further points near the edges by about 4 meV.", "The undoped values hang on the gap, and the coefficient above all on the assumption that electrons and holes have the same relaxation time. At 300 K they hold only for a perfect crystal, since a real one's defects can outnumber so few carriers. At 300 K the coefficient can be tens of μV/K off, since the sums count no state over 18 kT from the Fermi level.", "Each mass is that of one parabolic band with as many electrons and the same conductivity or Seebeck coefficient. Those are of the electrons alone, and count the undoped crystal's own among them.", "The values without an axis are for grains of all orientations side by side.", "While one sign of carrier conducts, the coefficient depends on how the relaxation time changes with energy, and not on its length. The second set of values has scattering in proportion to the density of states, which in doped crystals missed measurements by more, nearly always falling short, and sometimes had the wrong sign.", "Doping only moves the Fermi level in the static crystal's bands, which is crude at 10²¹ per cm³. Phonon drag and polarons are left out, and whether the crystal can be so doped or so heated isn't calculated.", "The remaining notes are on the crystal's structure and ground state.", "r²SCAN puts Cu's and Ag's filled d levels too high, so such a compound's gap is typically 0.6 to 1.1 eV too narrow, and can close."], "caution": "Some of these results are doubtful; see the notes after them.", "values": {"net_doping_per_cm3": [1e+18, 1e+19, 1e+20, 1e+21], "seebeck_coefficient_microvolt_per_K": {"300 K": [-245, -94, -66, -39], "600 K": [-356, -195, -125, -76], "900 K": [-214, -281, -187, -104]}, "seebeck_coefficient_with_scattering_by_density_of_states_microvolt_per_K": {"300 K": [-184, -43, 67, 2], "600 K": [-277, -102, 28, 43], "900 K": [-256, -172, -21, 63]}, "seebeck_coefficient_by_axis_microvolt_per_K": {"a": {"300 K": [-245, -94, -73, -45], "600 K": [-359, -201, -139, -84], "900 K": [-222, -294, -203, -111]}, "c": {"300 K": [-245, -94, -50, -12], "600 K": [-349, -185, -95, -43], "900 K": [-197, -253, -147, -73]}}, "conductivity_over_relaxation_time_1e18_per_ohm_m_s": {"300 K": [0.17, 1.5, 7.2, 27], "600 K": [0.13, 1.1, 6.0, 26], "900 K": [0.32, 0.77, 4.7, 23]}, "conductivity_over_relaxation_time_by_axis_1e18_per_ohm_m_s": {"a": {"300 K": [0.17, 1.4, 7.2, 34], "600 K": [0.13, 1.1, 6.2, 31], "900 K": [0.33, 0.78, 5.0, 28]}, "c": {"300 K": [0.19, 1.6, 7.1, 15], "600 K": [0.14, 1.2, 5.6, 15], "900 K": [0.31, 0.74, 4.1, 14]}}, "undoped_seebeck_coefficient_microvolt_per_K": {"300 K": -662, "600 K": -297, "900 K": -177}, "undoped_seebeck_coefficient_with_scattering_by_density_of_states_microvolt_per_K": {"300 K": -908, "600 K": -422, "900 K": -268}, "undoped_seebeck_coefficient_by_axis_microvolt_per_K": {"a": {"300 K": -654, "600 K": -291, "900 K": -184}, "c": {"300 K": -677, "600 K": -307, "900 K": -163}}, "undoped_conductivity_over_relaxation_time_1e18_per_ohm_m_s": {"300 K": 3.9e-05, "600 K": 0.028, "900 K": 0.29}, "undoped_conductivity_over_relaxation_time_by_axis_1e18_per_ohm_m_s": {"a": {"300 K": 3.8e-05, "600 K": 0.027, "900 K": 0.3}, "c": {"300 K": 4.1e-05, "600 K": 0.029, "900 K": 0.28}}, "undoped_carriers_of_each_sign_per_cm3": {"300 K": 190000000000000.0, "600 K": 1.8e+17, "900 K": 3.2e+18}, "fermi_level_above_the_conduction_band_bottom_eV": {"300 K": [0.0, 0.1, 0.28, 0.46], "600 K": [-0.08, 0.06, 0.23, 0.44], "900 K": [-0.12, -0.03, 0.17, 0.41]}, "conductivity_mass_in_electron_masses": {"300 K": [0.16, 0.19, 0.39, 1.0], "600 K": [0.22, 0.25, 0.47, 1.1], "900 K": [0.39, 0.41, 0.6, 1.2]}, "seebeck_mass_in_electron_masses": {"300 K": [0.14, 0.15, 0.48, 1.3], "600 K": [0.18, 0.21, 0.51, 1.3], "900 K": [0.35, 0.37, 0.62, 1.3]}, "highest_power_factor_over_relaxation_time_1e10_W_per_m_K2_s": {"300 K": 5.1, "600 K": 16, "900 K": 26}, "doping_at_that_power_factor_per_cm3": {"300 K": 4e+20, "600 K": 6e+20, "900 K": 7e+20}, "seebeck_coefficient_at_that_power_factor_microvolt_per_K": {"300 K": -57, "600 K": -91, "900 K": -118}, "with_a_coefficient_of_at_least_100_microvolt_per_K": {"highest_power_factor_over_relaxation_time_1e10_W_per_m_K2_s": {"300 K": 1.4, "600 K": 15}, "doping_at_that_power_factor_per_cm3": {"300 K": 5e+18, "600 K": 4e+20}, "seebeck_coefficient_at_that_power_factor_microvolt_per_K": {"300 K": -133, "600 K": -100}}, "gap_of_these_bands_eV": 0.56}, "structure": {"cell": {"a": 5.696, "c": 10.343}, "sites": [["Ag", "2a", 0, 0, 0], ["Ag", "2c", 0, 0.5, 0.25], ["Cu", "2b", 0, 0, 0.5], ["As", "2d", 0, 0.5, 0.75], ["S", "8g", 0.2045, 0.7426, 0.6251]], "relaxed_in": "r²SCAN", "starting_structure": "a calculated one from the Alexandria database"}, "ground_state": {"method": "r²SCAN", "program": "dft", "energy_above_hull_meV_per_atom": 13, "magnetic_order": "none"}, "notes_on_the_results": {"notes": ["The undoped crystal's own electrons and holes change the coefficient by 10 μV/K or more up to 10¹⁸ per cm³ at 600 K and up to 10¹⁹ at 900 K, and the second set's often at heavier doping and lower temperature too. Those values hang on the gap, and on giving electrons and holes the same relaxation time. r²SCAN usually makes a gap too narrow. HSE06 gives these bands a gap of 1.34 eV.", "The bands have a gap of 0.56 eV, against a gap of 0.59 eV without spin–orbit coupling.", "Within 0.3 eV of their bottom, the conduction bands have minima at Γ (one valley) and at the zone-boundary point k = (0.5, 0.5, 0) (2 valleys, 0.28 eV higher). Here k is in the reciprocal axes of the conventional cell. Valleys with a barrier of under 15 meV between them count as one.", "The highest power factor is sought among the dopings of 10¹⁷ to 10²¹ per cm³ that give the coefficient the carriers' own sign, and leave the Fermi level within 0.5 eV of the gap. At 300 and 600 K its coefficient is under 100 μV/K in size, so the carriers' own conduction of heat would leave a poor thermoelectric."]}, "run_times": {"this_property": ["r²SCAN+SOC single point with band energies, 4 runs (8 atoms, 5×5×5 k-mesh): from 12 s (bands at 3 k-points) to 43 s (bands at 187 k-points) on 16 vCPUs (AMD EPYC), summing to 1.8 min.", "BoltzTraP2, band interpolation and Boltzmann transport (8 atoms, 12 bands, 340 irreducible k-points): 17 s on 4 vCPUs (Intel Xeon).", "BoltzTraP2, band interpolation and search for valleys (8 atoms, 12 bands, 340 irreducible k-points): 15 s on 4 vCPUs (Intel Xeon).", "Together these used 31 vCPU-minutes."]}}